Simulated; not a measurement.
{"formula": "Sc8Cu2Ga", "space_group": "C2/m", "property": "magnetic ground state among collinear orders", "method": {"name": "r²SCAN", "program": "dft", "known_error": "On metals with no moment on V to Ni or in an f shell in our tests, it told rightly whether a magnet has a net moment or is an antiferromagnet in 4 of 7, gave moments to 7 of 18 that have no magnetic order, and made weak magnets' moments several times too large. Its competing phases and elements may have used any of our builds. Put on one zero, their energies agreed within 0.13 meV per atom in nine of ten, but about one magnetic run in fifty ended in another state."}, "notes": ["The moments are spins alone, and a site's is that within a sphere whose radius is about 0.4 of its atom's shortest bond.", "A label such as Sc1 counts that element's sites, in the structure's order."], "caution": "Some of these results are doubtful; see the notes after them.", "structure": {"cell": {"a": 17.565, "b": 3.298, "c": 8.181, "beta": 103.24}, "sites": [["Sc", "4i", 0.1191, 0, 0.477], ["Sc", "4i", 0.1942, 0, 0.8544], ["Sc", "4i", 0.3699, 0, 0.853], ["Sc", "4i", 0.466, 0, 0.265], ["Cu", "4i", 0.2548, 0, 0.3746], ["Ga", "2a", 0, 0, 0]], "relaxed_in": "r²SCAN", "starting_structure": "a calculated one from the Alexandria database"}, "values": {"magnetic_order": "antiferromagnetic", "kind_of_order_is_decided_in_this_method": false, "net_moment_μB_per_formula_unit": 0.0, "site_moments_μB": {"Sc1": [0.17, -0.17], "Sc4": [0.23, -0.23]}, "list_of_orders": [{"order": "the ground state's order (spins opposed in none of the Sc1–Sc4 pairs at 3.29 Å, none of the Sc4–Sc4 pairs at 3.76 Å, all at 4.75 Å and all of the Sc1–Sc1 pairs at 4.82 Å)", "energy_meV_per_magnetic_atom": -2.4}, {"order": "spins opposed in none of the Sc1–Sc4 pairs at 3.29 Å, none of the Sc4–Sc4 pairs at 3.76 Å, none at 4.75 Å and all of the Sc1–Sc1 pairs at 4.82 Å", "energy_meV_per_magnetic_atom": -0.8}, {"order": "parallel spins (0.2 μB on only half of the Sc)", "energy_meV_per_magnetic_atom": 0}]}, "ground_state": {"method": "r²SCAN", "program": "dft", "energy_above_hull_meV_per_atom": 97}, "notes_on_the_results": {"notes": ["By their coarse meshes of k-points, the list's energies can be several meV off.", "The magnetic order is undecided, since the lowest states are too close to rank with confidence. One of them has a net moment of 1.2 μB per formula unit, and the values are for another. Spins are parallel out to 4.29 Å, and opposed in all of the Sc4–Sc4 pairs at 4.75 Å and in all of the Sc1–Sc1 pairs at 4.82 Å. DFT often gives a metal weak moments that the real one lacks, so this one's may not be real.", "This is the lowest state found from 15 collinear starts. The list's distances and energies, per magnetic atom, are from rougher runs with fewer k-points, on the structure relaxed from parallel spins. With the full k-points, and relaxed only where that promised a gain, this state lies 2.5 meV per magnetic atom below parallel spins. Relaxing this order promised next to no gain, so its structure is the one to which the parallel start relaxed. The list leaves out further states, from +0.3 up. The atoms that count as magnetic here are half of the Sc."]}}